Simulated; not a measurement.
{"title": "AlBr₃ leaving (*Br)(*O)(*OH)₂AlBr₂, on bare amorphous Al₂O₃ (after 3 HBr)", "sort": "desorption of a product", "process": "chemical etching, by neutral molecules or atoms in a vacuum, with no ions, light or solvent", "equation": "(*Br)(*O)(*OH)₂AlBr₂ → the surface without it + AlBr₃(g)", "notation": "A star marks an atom that is bound to the rest of the solid, a dot a dangling bond, and (g) one molecule or atom in the gas.", "surface": "bare amorphous Al₂O₃. The surface had already been through *Al + *O + HBr(g) → *Al–Br + *O–H. Then came *AlBr + *O + HBr(g) → *AlBr–Br + *O–H. Then came *AlBr₂ + *O + HBr(g) → *AlBr₂–Br + *O–H. Each earlier step gave the lowest such product that a search found, whatever its barrier. A freer search of one of those steps ended with another bond broken, and the search for this step didn't start from that form, whatever its energy.", "series": [{"series": "A surface atom desorbs with its end groups (the earlier steps: 3 × HBr on one cation; what leaves with it: Br₃)", "what_changes": "the surface and its site", "here": "bare amorphous Al₂O₃; Al"}, {"series": "A surface atom desorbs with its end groups (the surface: bare amorphous Al₂O₃; the earlier steps: 3 × HX on one Al; what leaves with it: X₃; the atom: Al)", "what_changes": "the halogen X", "here": "Br"}], "method": {"slab": "The slab was cut from a glass that the learned potential PET-MAD-S 1.6 quenched from the melt, and that r²SCAN+rVV10 relaxed to zero stress. Its lower part is held, and carries three split water molecules. That potential placed the water, and annealed the slab, and r²SCAN+rVV10 then chose among several forms. For this record DFT relaxed all but the 52 held atoms of the slab's 105 (Al₃₆H₉O₅₇Br₃), in a periodic cell of 10.36 by 10.70 Å at 90° (1.11 nm²) that is 27.5 Å high. The cell's sides and the held atoms' places were set beforehand, with our DFT code, another plane-wave PAW code.", "dft": "Plane-wave PAW DFT in VASP 6.6.1, with a cutoff of 500 eV, the Γ point alone, Gaussian smearing of 0.01 eV and a dipole correction. Each gas is one molecule in a box, at the same cutoff. The PAW datasets are VASP's Al, Br_GW, H_GW and O_GW_new, whose projectors are applied in real space on slabs. Structures were converged on r²SCAN+rVV10's own forces, to 0.03 eV/Å unless a doubt says otherwise, by our optimiser, in which a learned potential only chooses the next point. Each energy is then a single point from a fresh start, with its total moment held at a whole number. Where a closed shell on a slab had orbitals that polarise easily, or a narrow gap, a start with opposed moments was tried too, and a triplet if that won, if the gap was narrow or, in r²SCAN+rVV10, if one atom had filled and empty levels close together. A molecule with a small gap was tried at other total moments. Other methods began from r²SCAN+rVV10's moments, and on a slab kept an open shell's total. The lowest state is given, and that search can miss a lower one. The values in HSE06-D3(BJ), rev-vdW-DF2 and RPBE are such single points on r²SCAN+rVV10's structures, and not those methods' own minima or saddles. RPBE has no dispersion term, so can put a state that dispersion binds, as it does a large adsorbed molecule, far too high. Short launches in RPBE start each run, seed its spins, and print the charges of r²SCAN+rVV10's orbitals, which they then hold still. Their energies and forces, of which VASP can warn, aren't used. HSE06's exact exchange is on VASP's coarser grid (PRECFOCK = Fast), which by an estimate puts about 1% of such cases off by 0.02 to 0.05 eV, or over 10% of a small value.", "search": "Paths were searched with the potential PET-MAD (PET-MAD-S 1.6, learned from r²SCAN without spin), with D3(BJ) added. From 1 choice of reacting atoms it relaxed 98 poses with the bonds half made, tried to climb from 9 of them to saddles, and drove the bonds from 10 other starts, and found 11 paths, repeats included. 4 of the lowest paths were then tried in DFT. The record gives the lowest, preferring those without side reactions. Each saddle has a negative curvature in DFT, and was followed down on both sides. A lower path, or another reaction altogether, may exist. Beside those counts, a second search from 27 new starts, with another learned potential, offered DFT two further paths. The lowest product was also sought by a second search, from new starts.", "zero_point_terms": "They are harmonic, from the vibrations of 17 atoms at and around the reacting bonds, with all the others held. DFT's are from central differences of 0.03 Å, which soften the turning of an X–H, so that a free H₂'s or HF's reads up to about 200i cm⁻¹. "}, "known_errors": ["This sort of step hasn't been checked against measurements. Where 17 saddles from the same search were set against experiments, mostly for small molecules on silicon and metals, r²SCAN+rVV10's energy from the gas was off by 0.38 eV on average (70% of their mean size), and too low in 16. These checks, and any counts of repeated searches, are from calculations in our DFT code, another code. The quickest 26 of 28 steps that were searched afresh in both codes had the same sort of outcome, though in one a search found only a part of the path. Their r²SCAN+rVV10 barriers and other energies differed by a mean 0.018 eV (under 2%), and by at most 0.05 eV but for two reaction energies (0.13 and 0.28 eV), whose searches probably found different products. The other 2 weren't compared.", "In a random 44 steps with a whole barrier, a harder search from another seed moved that by a mean 0.04 eV (3%), and lowered no highest saddle by over 0.05 eV, but in two it found only a barrier 0.3 or 0.5 eV (5 or 48%) higher. Of eight with a partial or stray path, it lowered one by 1.05 eV (75% of those barriers' mean). Of 11 with no barrier, it gave a saddle in one. ", "Energies are electronic ones, extrapolated to no smearing, with no zero-point, thermal or entropy terms and no spin–orbit coupling. They hold for this slab and coverage, and the slab's size wasn't varied for this case.", "A surface that earlier steps prepared may not be in its lowest form. "], "doubts": ["This is one patch of 1.1 nm² of one glass, whose sites differ from each other and from other patches'.", "Some of these results are doubtful; see the notes after them."], "reacting_bonds": {"mechanism_searched": "The reacting Al atom and its Br₃ are drawn away from every atom that holds them. They may rest on others before they desorb.", "site_and_mechanism": "directly", "bonds_to_break": ["Al88–O61", "Al88–O71", "Al88–O82", "Br100–Al73"]}, "outcome": "One saddle was found on the path. After that the atoms had to be dragged into the product's bonding, and fell out of it when they were let go, so the path's end is no minimum. The path's end lies 1.41 eV above the saddle, so the whole step needs more than its barrier. The step's largest rise is from the surface before the step to the products apart.", "values": [{"quantity": "barrier, for a part of the step", "definition": "The energy of the saddle less that of the surface before the step.", "eV": {"r²SCAN+rVV10": 1.06, "HSE06-D3(BJ)": 1.1, "rev-vdW-DF2": 1.0, "RPBE": 0.4}, "agreement": "The slab's 3 methods with dispersion span 0.10 eV, or 9% of r²SCAN+rVV10's value.", "zero_point_term_to_add_eV": {"r²SCAN+rVV10": -0.02}}, {"quantity": "largest rise", "definition": "Each method's own largest rise from one state to a later one, between the reactants and the products, among the states that it calculated. In r²SCAN+rVV10 it's from the surface before the step to the products apart.", "eV": {"r²SCAN+rVV10": 2.74, "HSE06-D3(BJ)": 2.94, "rev-vdW-DF2": 2.49, "RPBE": 0.94}, "agreement": "The slab's 3 methods with dispersion span 0.45 eV, or 16% of r²SCAN+rVV10's value.", "zero_point_term_to_add_eV": {"r²SCAN+rVV10": -0.05}}, {"quantity": "reaction energy", "definition": "The energy of the products apart less that of the surface before the step. It's negative where the step releases energy. The surface after is the lowest of 4 relaxed forms.", "eV": {"r²SCAN+rVV10": 2.74, "HSE06-D3(BJ)": 2.94, "rev-vdW-DF2": 2.49, "RPBE": 0.94}, "agreement": "The slab's 3 methods with dispersion agree on the sign, and span 0.45 eV, or 16% of r²SCAN+rVV10's value. RPBE, without dispersion, has the same sign as r²SCAN+rVV10.", "zero_point_term_to_add_eV": {"r²SCAN+rVV10": -0.05}}], "notes": ["Where two minima follow each other on the path, the saddle between them wasn't located. They can differ in conformation or in bonding.", "A separate search over sites and conformers found no product of this equation alone that lies more than 0.05 eV below this path's.", "No rate is given, since the barrier or the vibrations that were calculated don't support one."], "states": {"about": "All of these are r²SCAN+rVV10's, unless a key names another method. An atom's number is its place in the cell, and a bonded neighbour is any atom within about 1.3 times the sum of the covalent radii, which at a saddle can be a mere contact. Energies count from the surface before the step, with any arriving gas far away. An imaginary wavenumber is from DFT's curvature along a direction that the optimiser's model gave, so its size is roughly a lower limit. Stiff vibrations are the harmonic ones above 1300 cm⁻¹, of the atoms around the reacting bonds alone. A slab's gap and edges are those of the whole thin slab at its k-points, surface states and underside included, so they aren't the material's own. Where a molecule has no bound empty level, its LUMO is a state of its box. The dipole is the whole cell's, and is positive where its positive end is on top. Bader's charges are from VASP's smooth valence density, in basins that critic2 found, and in tests lay up to 0.23 e from those of our DFT code (about 6% of Si's, and 10% of H's). ", "in_order": [{"state": "the surface before the step", "is": "a minimum", "energy_eV": 0.0, "lengths_Å": {"Al88–O61": 1.92, "Al88–O71": 1.86, "Al88–O82": 1.96, "Br100–Al73": 2.52}, "stiff_vibrations_per_cm": [3391, 3422], "bonded_neighbours_Å": {"O61": "Al80 1.75, Al54 1.76, Al88 1.92", "O71": "H101 0.98, Al89 1.79, Al88 1.86", "Al73": "O85 1.75, O76 1.87, O57 1.89, O82 1.92, Br100 2.52", "O82": "H105 0.99, Al73 1.92, Al88 1.96, Al58 2.29", "Al88": "O71 1.86, O61 1.92, O82 1.96, Br102 2.42, Br100 2.60, Br104 2.65", "Br100": "Al73 2.52, Al88 2.60"}, "bader_charges_e": {"O61": -1.67, "O71": -1.53, "Al73": 2.48, "O82": -1.53, "Al88": 2.44, "Br100": -0.78}, "gap_eV": {"r²SCAN+rVV10": 3.31, "HSE06-D3(BJ)": 4.05}, "band_edges_from_the_vacuum_eV": {"r²SCAN+rVV10": {"highest_filled": -7.23, "lowest_empty": -3.92}, "HSE06-D3(BJ)": {"highest_filled": -7.74, "lowest_empty": -3.7}}, "dipole_e_Å": -1.21, "angles_deg": {"Al88–O71–Al89": 140}}, {"state": "the path's start", "is": "a minimum", "energy_eV": 0.0, "lengths_Å": {"Al88–O61": 1.92, "Al88–O71": 1.86, "Al88–O82": 1.96, "Br100–Al73": 2.52}}, {"state": "the saddle", "is": "a saddle", "energy_eV": 1.06, "lengths_Å": {"Al88–O61": 3.07, "Al88–O71": 1.84, "Al88–O82": 3.48, "Br100–Al73": 3.46}, "stiff_vibrations_per_cm": [3616, 3768], "bonded_neighbours_Å": {"O61": "Al54 1.69, Al80 1.69", "O71": "H101 0.97, Al89 1.84, Al88 1.84", "Al73": "O85 1.72, O82 1.79, O57 1.81, O76 1.82", "O82": "H105 0.96, Al73 1.79, Al58 2.11", "Al88": "O71 1.84, Br100 2.30, Br102 2.31, Br104 2.33", "Br100": "Al88 2.30"}, "bader_charges_e": {"O61": -1.62, "O71": -1.52, "Al73": 2.48, "O82": -1.48, "Al88": 2.36, "Br100": -0.77}, "gap_eV": {"r²SCAN+rVV10": 4.06, "HSE06-D3(BJ)": 4.84}, "dipole_e_Å": -0.84}, {"state": "intermediate 1", "is": "a minimum", "energy_eV": 0.58, "lengths_Å": {"Al88–O61": 3.77, "Al88–O71": 1.85, "Al88–O82": 4.22, "Br100–Al73": 3.89}}, {"state": "the path's end", "is": "no minimum, but the point to which the atoms were dragged", "energy_eV": 2.47, "lengths_Å": {"Al88–O61": 5.35, "Al88–O71": 3.76, "Al88–O82": 5.76, "Br100–Al73": 5.14}}, {"state": "the surface after the step", "is": "a minimum", "stiff_vibrations_per_cm": [3215, 3904], "bonded_neighbours_Å": {"O61": "Al80 1.70, Al54 1.70", "O71": "H101 0.96, Al89 1.73", "Al73": "O85 1.72, O82 1.78, O57 1.80, O76 1.84", "O82": "H105 0.99, Al73 1.78, Al58 2.10"}, "bader_charges_e": {"O61": -1.61, "O71": -1.46, "Al73": 2.48, "O82": -1.55}, "gap_eV": {"r²SCAN+rVV10": 4.24, "HSE06-D3(BJ)": 5.29}, "band_edges_from_the_vacuum_eV": {"r²SCAN+rVV10": {"highest_filled": -6.79, "lowest_empty": -2.55}, "HSE06-D3(BJ)": {"highest_filled": -7.61, "lowest_empty": -2.32}}, "dipole_e_Å": -0.35}, {"state": "the leaving gas", "is": "a molecule of AlBr₃", "bonded_neighbours_Å": {"Al88": "Br104 2.22, Br100 2.22, Br102 2.22", "Br100": "Al88 2.22"}, "bader_charges_e": {"Al88": 2.26, "Br100": -0.75}, "homo_lumo_gap_eV": {"r²SCAN+rVV10": 5.56, "HSE06-D3(BJ)": 6.13}}]}, "structures": {"about": "Positions in Å of the reacting groups and the atoms that hold them, with the vacuum along +z. The minima and saddles are r²SCAN+rVV10's. The slab is periodic in its plane, so two bonded atoms may be printed a cell apart.", "the path's start": "Al54 -0.14 4.88 13.69; O57 2.42 8.52 12.95; Al58 -0.20 8.95 13.00; O61 0.77 5.77 14.91; O71 -1.62 6.70 15.99; Al73 2.62 8.40 14.83; O76 3.56 6.79 14.75; Al80 2.44 5.44 14.48; O82 0.71 8.30 15.00; O85 3.30 10.01 14.81; Al88 0.20 6.94 16.32; Al89 -2.73 5.63 15.07; Br100 2.47 7.78 17.27; H101 -2.00 7.44 16.51; Br102 0.14 5.15 17.94; Br104 -0.83 9.05 17.51; H105 0.44 9.09 15.52", "the saddle": "Al54 -0.16 4.80 13.71; O57 2.48 8.55 12.85; Al58 -0.13 8.92 13.08; O61 0.74 5.56 14.92; O71 -1.76 6.53 16.31; Al73 2.64 8.41 14.65; O76 3.53 6.83 14.87; Al80 2.38 5.45 14.53; O82 0.87 8.34 14.85; O85 3.41 9.92 14.95; Al88 -0.41 6.59 17.57; Al89 -2.73 5.57 15.09; Br100 1.87 6.87 17.65; H101 -2.20 7.38 16.48; Br102 -0.86 4.63 18.72; Br104 -1.18 8.66 18.33; H105 0.48 8.62 15.68", "the surface after the step": "Al54 -0.19 4.81 13.73; O57 2.56 8.55 12.80; Al58 -0.11 8.89 13.11; O61 0.77 5.63 14.88; O71 -2.04 6.21 16.63; Al73 2.65 8.39 14.60; O76 3.52 6.79 14.89; Al80 2.41 5.41 14.47; O82 0.89 8.21 14.83; O85 3.44 9.87 14.96; Al89 -2.77 5.60 15.18; H101 -2.10 7.12 16.89; H105 0.62 7.28 15.03"}, "notes_on_the_results": {"doubts": ["At the saddle none of the step's own bonds is clearly forming or breaking: each is either well beyond a bond's length or little changed by the unstable mode, in which Br104 moves most. So it's either a very loose saddle or that of another motion on the way, such as a group's turning. Values that rest on it are this path's, and a better path may lie lower."]}, "run_times": ["search for the lowest product with the learned potential PET-MAD and D3(BJ), 5 runs (101 to 105 atoms): 346 to 654 s each on 16 vCPUs (AMD EPYC, Intel Xeon).", "r²SCAN+rVV10 relaxation in VASP, with the learned potential PET-MAD choosing the steps, 17 runs (99 to 105 atoms): 188 to 511 s each on 32 vCPUs (AMD EPYC, Intel Xeon).", "r²SCAN+rVV10 single point in VASP, after a rough start in RPBE, 22 runs (99 to 105 atoms): 176 to 307 s each on 32 vCPUs (AMD EPYC, Intel Xeon).", "r²SCAN+rVV10 relaxation of a molecule in VASP, with the learned potential PET-MAD choosing the steps, 3 runs (2 to 4 atoms): 61 to 240 s each on 8 vCPUs (AMD EPYC).", "r²SCAN+rVV10 single point of a molecule in VASP, after a rough start in RPBE, 3 runs (2 to 4 atoms): 95 to 132 s each on 8 vCPUs (AMD EPYC, Intel Xeon).", "relaxations with the learned potential PET-MAD and D3(BJ) (105 atoms): 353 s on 8 vCPUs (AMD EPYC).", "search for the step's paths with the learned potential PET-MAD and D3(BJ) (105 atoms): 3,614 s on 16 vCPUs (Intel Xeon).", "starts for a second search with the learned potential PET-MAD and D3(BJ) (105 atoms): 245 s on 8 vCPUs (AMD EPYC).", "searches for saddles and their ends with a learned potential, and not DFT (105 atoms): 55 s on one shared H100.", "single points on a second search's paths with the learned potential PET-MAD and D3(BJ) (105 atoms): 142 s on 4 vCPUs (AMD EPYC).", "r²SCAN+rVV10 search for saddles and their ends in VASP, with the learned potential PET-MAD choosing the steps (105 atoms): 4,615 s on 32 vCPUs (Intel Xeon).", "first guesses at the step's saddles with the learned potential PET-MAD and D3(BJ) (105 atoms): 273 s on 16 vCPUs (Intel Xeon).", "relaxations with a learned potential, and not DFT (101 atoms): 16 s on one shared H100.", "checks of the proposed structures with the learned potential PET-MAD and D3(BJ) (105 atoms): 78 s on 8 vCPUs (AMD EPYC).", "rev-vdW-DF2 single point of a molecule in VASP, after a rough start in RPBE (4 atoms): 52 s on 8 vCPUs (Intel Xeon).", "RPBE single point of a molecule in VASP, after a rough start in RPBE (4 atoms): 24 s on 8 vCPUs (AMD EPYC).", "HSE06-D3(BJ) single point of a molecule in VASP, after a rough start in RPBE (4 atoms): 39 s on 8 vCPUs (AMD EPYC).", "rev-vdW-DF2 single point in VASP, after a rough start in RPBE, 3 runs (101 to 105 atoms): 141 to 161 s each on 16 vCPUs (AMD EPYC).", "RPBE single point in VASP, after a rough start in RPBE, 3 runs (101 to 105 atoms): 126 to 144 s each on 16 vCPUs (AMD EPYC).", "HSE06-D3(BJ) single point in VASP, after a rough start in RPBE, 3 runs (101 to 105 atoms): 254 to 410 s each on 32 vCPUs (AMD EPYC, Intel Xeon).", "r²SCAN+rVV10 force constants by finite differences in VASP, 3 runs (101 to 105 atoms): 5,010 to 5,969 s each on 32 vCPUs (Intel Xeon).", "r²SCAN+rVV10 force constants by finite differences in VASP (4 atoms): 862 s on 8 vCPUs (AMD EPYC)."]}